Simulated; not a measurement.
{"formula": "HfRuIrAl", "space_group": "F-43m", "property": "Seebeck coefficient against doping and temperature", "of": {"carriers": "electrons"}, "method": {"name": "Boltzmann equation at a constant relaxation time, on HSE06's bands with spin–orbit coupling, as our own script fitted them to its levels and r²SCAN's", "program": "The DFT code and BoltzTraP2 26.3.1", "known_error": "In our tests on five undoped semimetals at 300 K, it had the wrong sign in two, and missed the measured coefficients by 8 to 79 μV/K, while it gave another, Fe₂VAl, a false gap of about 1 eV. In later tests with the DFT code on ScAs and WSi₂, whose bands overlap by over 1 eV, it had the right signs, and missed their small coefficients by up to 7 μV/K. In our tests on 16 doped crystals with gaps under 1 eV in r²SCAN, it missed 66 measured coefficients by 20 μV/K in the median, and nine in ten by under 70."}, "notes": ["BoltzTraP2 interpolated the bands from 266 k-points that symmetry leaves distinct, and misses further points near the edges by about 2 meV.", "In an intermetallic compound of a transition metal, HSE06 can make the gap far too wide.", "The undoped values hang on the gap, and the coefficient above all on the assumption that electrons and holes have the same relaxation time. At 300 K they hold only for a perfect crystal, since a real one's defects can outnumber so few carriers. At 300 K the coefficient can be tens of μV/K off, since the sums count no state over 18 kT from the Fermi level.", "Each mass is that of one parabolic band with as many electrons and the same conductivity or Seebeck coefficient. Those are of the electrons alone, and count the undoped crystal's own among them.", "While one sign of carrier conducts, the coefficient depends on how the relaxation time changes with energy, and not on its length. The second set of values has scattering in proportion to the density of states, which in doped crystals missed measurements by more, nearly always falling short, and sometimes had the wrong sign.", "The highest power factor is sought among the dopings of 10¹⁷ to 10²¹ per cm³ that give the coefficient the carriers' own sign, and leave the Fermi level within 0.5 eV of the gap.", "Doping only moves the Fermi level in the static crystal's bands, which is crude at 10²¹ per cm³. Phonon drag and polarons are left out, and whether the crystal can be so doped or so heated isn't calculated.", "The remaining notes are on the crystal's structure and ground state.", "The ground state's two gaps alone don't show whether spin–orbit coupling has inverted the bands.", "In an intermetallic compound, boride, carbide or silicide of a transition metal, the gap in r²SCAN can be too wide as well as too narrow."], "values": {"net_doping_per_cm3": [1e+18, 1e+19, 1e+20, 1e+21], "seebeck_coefficient_microvolt_per_K": {"300 K": [-615, -417, -223, -56], "600 K": [-301, -478, -290, -105], "900 K": [-5, -256, -326, -143]}, "seebeck_coefficient_with_scattering_by_density_of_states_microvolt_per_K": {"300 K": [-579, -382, -193, -39], "600 K": [362, -318, -258, -74], "900 K": [266, 240, -222, -103]}, "conductivity_over_relaxation_time_1e18_per_ohm_m_s": {"300 K": [0.082, 0.81, 8.1, 71], "600 K": [0.14, 0.75, 7.3, 65], "900 K": [1.0, 1.1, 6.6, 58]}, "undoped_seebeck_coefficient_microvolt_per_K": {"300 K": 154, "600 K": 51, "900 K": 27}, "undoped_seebeck_coefficient_with_scattering_by_density_of_states_microvolt_per_K": {"300 K": 784, "600 K": 391, "900 K": 264}, "undoped_conductivity_over_relaxation_time_1e18_per_ohm_m_s": {"300 K": 0.00049, "600 K": 0.13, "900 K": 1.0}, "undoped_carriers_of_each_sign_per_cm3": {"300 K": 2100000000000000.0, "600 K": 6.3e+17, "900 K": 5.6e+18}, "fermi_level_above_the_conduction_band_bottom_eV": {"300 K": [-0.12, -0.06, 0.0, 0.13], "600 K": [-0.29, -0.18, -0.05, 0.12], "900 K": [-0.35, -0.3, -0.13, 0.09]}, "conductivity_mass_in_electron_masses": {"300 K": [0.35, 0.35, 0.35, 0.4], "600 K": [0.38, 0.38, 0.38, 0.44], "900 K": [0.43, 0.43, 0.43, 0.48]}, "seebeck_mass_in_electron_masses": {"300 K": [2.6, 2.6, 2.5, 1.9], "600 K": [2.2, 2.2, 2.2, 1.9], "900 K": [2.0, 2.0, 2.0, 1.9]}, "highest_power_factor_over_relaxation_time_1e10_W_per_m_K2_s": {"300 K": 45, "600 K": 86, "900 K": 120}, "doping_at_that_power_factor_per_cm3": {"300 K": 2e+20, "600 K": 4e+20, "900 K": 7e+20}, "seebeck_coefficient_at_that_power_factor_microvolt_per_K": {"300 K": -158, "600 K": -172, "900 K": -172}, "gap_of_these_bands_eV": 0.49}, "structure": {"cell": {"a": 6.249}, "sites": [["Hf", "4a", 0, 0, 0], ["Ru", "4c", 0.25, 0.25, 0.25], ["Ir", "4d", 0.75, 0.75, 0.75], ["Al", "4b", 0.5, 0.5, 0.5]], "relaxed_in": "r²SCAN", "starting_structure": "a calculated one from the Alexandria database"}, "ground_state": {"method": "r²SCAN", "program": "dft", "energy_above_hull_meV_per_atom": 0, "magnetic_order": "none"}, "notes_on_the_results": {"notes": ["The bands are r²SCAN's, corrected by a fit to HSE06's own levels at 48 k-points. Near the edges the fit misses a point that is left out of it by about 7 meV, on average.", "The bands have a gap of 0.49 eV, against a gap of 0.08 eV in r²SCAN with spin–orbit coupling.", "Within 0.3 eV of their bottom, the conduction bands have minima at X (3 valleys). Valleys with a barrier of under 15 meV between them count as one.", "The undoped crystal's own electrons and holes change the coefficient by 10 μV/K or more up to 10¹⁸ per cm³ at 600 K and up to 10¹⁹ at 900 K, and the second set's often at heavier doping and lower temperature too. Those values hang on the gap, and on giving electrons and holes the same relaxation time."]}, "run_times": {"this_property": ["r²SCAN+SOC single point with band energies, 8 runs (4 atoms, 7×7×7 k-mesh): from 11 s (bands at 7 k-points) to 28 s (bands at 100 k-points) on 4 vCPUs (Intel Xeon), summing to 2.6 min.", "Gaussian-process model of a hybrid's correction to the bands, 3 runs: 1 to 2 s each on 4 vCPUs (AMD EPYC), summing to 5 s.", "HSE06+SOC single point with band energies, 2 runs (4 atoms, 5×5×5 k-mesh, light settings): 47 s (bands at 17 k-points) and 52 s (bands at 21 k-points) on 16 vCPUs (Intel Xeon).", "BoltzTraP2, band interpolation and Boltzmann transport (4 atoms, 12 bands, 266 irreducible k-points): 32 s on 4 vCPUs (AMD EPYC).", "BoltzTraP2, band interpolation and search for valleys (4 atoms, 12 bands, 266 irreducible k-points): 39 s on 4 vCPUs (AMD EPYC).", "Together these used 42 vCPU-minutes."]}}